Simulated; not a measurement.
{"formula": "Sr6N2Te3", "space_group": "R-3c", "property": "relaxed structure and formation energy", "method": {"name": "r²SCAN+rVV10", "program": "dft"}, "notes": ["A learned potential took the relaxation's first steps, and DFT finished it. No distortion of lower symmetry was looked for, except any that an order of spins or orbitals brings, so the crystal may be unstable against one.", "The values with spin–orbit coupling rest on a further run, with no atom moved. All the others leave it out.", "The hull is built from a list of measured and predicted phases of these elements, in the same method. Most of those were relaxed by a learned potential and then loosely by DFT, which in a few left the potential's cell as it was.", "A label such as N1 counts that element's sites, in the structure's order.", "The gap in r²SCAN+rVV10 is typically 20 to 30% too narrow, by our tests."], "values": {"formation_energy_eV_per_atom": -1.521, "energy_above_hull_meV_per_atom": 0, "cohesive_energy_eV_per_atom": 4.14, "band_gap_eV": 2.07, "gap_is_direct": true, "least_direct_gap_eV": 2.07, "density_g_per_cm3": 4.87, "volume_Å3_per_atom": 29.0, "magnetic_order": "none", "formation_energy_with_spin_orbit_eV_per_atom": -1.516, "band_gap_with_spin_orbit_eV": 2.05, "least_direct_gap_with_spin_orbit_eV": 2.05, "dimensions_of_bonding": 3, "is_polar": false, "nearest_neighbours_Å": {"Sr–N": 2.54, "Sr–Te": 3.42}, "neighbours": {"Sr": "2 N at 2.54 and 2.65 Å (84° apart), 2 Sr at 3.34 Å and 4 Te at 3.42 to 3.49 Å [SrN₂Te₄ octahedron, angles 82 to 105°]", "N1": "6 Sr at 2.65 Å", "N2": "6 Sr at 2.54 Å", "Te": "8 Sr at 3.42 to 3.49 Å"}, "lowest_mixture_of_other_formulas": [{"formula": "SrTe", "space_group": "Fm-3m", "share_of_atoms": 0.545, "formation_energy_eV_per_atom": -2.04, "structure_is_from": "the Materials Project"}, {"formula": "Sr2N", "space_group": "R-3m", "share_of_atoms": 0.273, "formation_energy_eV_per_atom": -0.724, "structure_is_from": "the Materials Project"}, {"formula": "SrN", "space_group": "C2/m", "share_of_atoms": 0.182, "formation_energy_eV_per_atom": -0.737, "structure_is_from": "the Materials Project"}], "energy_above_that_mixture_meV_per_atom": -76}, "structure": {"cell": {"a": 12.637, "c": 13.842}, "sites": [["Sr", "36f", 0.0253, 0.1638, 0.3807], ["N", "6a", 0, 0, 0.25], ["N", "6b", 0, 0, 0], ["Te", "18e", 0.3799, 0, 0.25]], "relaxed_in": "r²SCAN+rVV10", "before_relaxation": {"source": "a guess, made by putting other elements into another crystal's structure, and relaxing or resizing it with learned potentials", "space_group": "R-3c", "cell": {"a": 12.686, "c": 13.894}, "sites": [["Sr", "36f", 0.0238, 0.163, 0.3809], ["N", "6a", 0, 0, 0.25], ["N", "6b", 0, 0, 0], ["Te", "18e", 0.3792, 0, 0.25]]}}, "notes_on_the_results": {"notes": ["Through its 2 N and 4 Te, Sr shares faces with 5 Sr, edges with 4 Sr, and corners with 15 Sr (Sr–N/Te–Sr 116 to 180°).", "The formation energy is relative to fcc Sr (ferromagnetic in r²SCAN+rVV10, unlike the real metal; the moments lower that metal by about 8 meV per Sr atom), N₂ molecules and trigonal Te.", "An estimate puts this formula's other structure higher. It rests on a stored DFT result in the DFT code's r²SCAN, shifted by a fit to the scale of the DFT code's r²SCAN+rVV10. Only the shift depends on a structure that a learned potential relaxed. The nearest is in space group I4/mmm, and is estimated to lie about 70 meV per atom higher.", "The relaxed crystal is itself among the listed phases, one built by analogy with a form of Ca₆N₂Te₃.", "No moments survive from a start with parallel spins.", "The band gap is direct, at Γ."], "on_the_method": {"known_error": "On compounds with a large volume per atom in our tests, it missed measured formation enthalpies by 0.06 eV per atom and volumes by 1.7% on average. Its competing phases and elements may have used any of our builds. Put on one zero, their energies agreed within 0.13 meV per atom in nine of ten, but about one magnetic run in fifty ended in another state."}}, "run_times": {"relaxation_and_ground_state": ["The learned potential PET-MAD, first guess at the structure, which DFT may not use (22 atoms): 14 s on 4 vCPUs (AMD EPYC).", "r²SCAN+rVV10 single point, 2 runs (22 atoms): 11 s (80 k-points) and 15 s (3×3×3 k-mesh, spin-polarised) on 16 vCPUs (AMD EPYC).", "r²SCAN+rVV10 single point (22 atoms, 3×3×3 k-mesh): 13 s on 4 vCPUs (AMD EPYC).", "r²SCAN+rVV10 relaxation (22 atoms, 3×3×3 k-mesh, 5 steps): 13 s on 16 vCPUs (AMD EPYC).", "r²SCAN+rVV10 single point with band energies (22 atoms, 3×3×3 k-mesh, bands at 27 k-points): 15 s on 16 vCPUs (AMD EPYC).", "r²SCAN+rVV10 single point with band energies (22 atoms, 3×3×3 k-mesh, bands at 3 k-points): 20 s on 4 vCPUs (AMD EPYC).", "r²SCAN+rVV10+SOC single point with band energies (22 atoms, 3×3×3 k-mesh, bands at 10 k-points): 24 s on 16 vCPUs (AMD EPYC).", "Together these used 24 vCPU-minutes."]}}